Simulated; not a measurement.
{"formula": "Fe5Si", "space_group": "Cmmm", "property": "Bader charges", "method": {"name": "r²SCAN, with Bader's analysis of the density", "program": "our DFT code", "known_error": "In our tests on over 100 crystals, our DFT code's and VASP's mean charges of an element differed by 0.01 e in the median, and by about 0.3 e at most, in perchlorates, where our DFT code's match a calculation with all the electrons."}, "notes": ["Sites are numbered by element in the order of the structure's list, and are given only where an element's atoms differ by 0.05 e or more.", "A Bader charge is not an oxidation state: in a salt it's usually smaller, and in an alloy it also counts how the atoms share the space.", "Our own script averages the atoms' charges, and gives any maximum of the density on a bond between two like atoms of a non-metal or metalloid to those atoms.", "Electrons between the atoms, as in an electride, count as an atom's unless the density has a maximum there.", "The remaining notes are on the crystal's structure and ground state.", "r²SCAN puts the magnetic metals Cr, Fe and Co too low in energy beside many of their compounds, so one that has been made can seem unstable, most of all where that element is among its competing phases.", "r²SCAN can give a metal moments that are too large, or that the real one lacks, and can choose the wrong order."], "caution": "The crystal's structure or ground state is in some doubt; see the notes after the results.", "values": {"mean_charges_e": {"Fe": 0.05, "Si": -0.27}, "charges_of_unlike_sites_e": {"Fe1": 0.0, "Fe2": 0.03, "Fe3": 0.1}, "mean_basin_volumes_Å3": {"Fe": 11.2, "Si": 13.2}}, "structure": {"cell": {"a": 3.904, "b": 11.68, "c": 3.041}, "sites": [["Fe", "2a", 0, 0, 0], ["Fe", "4i", 0, 0.3341, 0], ["Fe", "4j", 0, 0.1637, 0.5], ["Si", "2c", 0.5, 0, 0.5]], "relaxed_in": "r²SCAN", "starting_structure": "a calculated one from the Alexandria database"}, "ground_state": {"method": "r²SCAN", "program": "our DFT code", "energy_above_hull_meV_per_atom": 30, "magnetic_order": "ferromagnetic"}, "notes_on_the_results": {"notes": ["The remaining notes are on the crystal's structure and ground state.", "Another structure of this formula, one from Alexandria in space group P-3m1, lies 29 meV per atom below the crystal."]}, "run_times": {"this_property": ["Our DFT code, r²SCAN single point with Bader charges (6 atoms, 1,188 k-points, spin-polarised): 60 s on 4 vCPUs (AMD EPYC)."]}}